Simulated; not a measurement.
{"material": "amorphous SiO₂/largely crystalline HfO₂ with an oxide layer of 75% Pa and 25% Ga", "family": "dipole layers between amorphous silica and largely crystalline hafnia", "design": {"dopant": "Pa", "codopant": "Ga", "share": 25}, "added_cations_1e14_per_cm2": {"Ga": 1.81, "Pa": 5.44}, "method": "Learned potentials made this structure. NEP89 quenched the two films, and PET-MAD relaxed them, and then, with every mass set to 25 u, melted the middle of the stack at 5000 K, held it at 3200 K for 4.5 ps, cooled it to 1400 K in 9 ps and then to 100 K, and relaxed it. r²SCAN at 500 eV (PAW, Γ point, dipole correction) then relaxed it for up to 12 steps, towards 0.12 eV/Å. Atoms tagged 0 stayed where the potentials put them, and those tagged 2 moved as one body. The undoped stacks' and crystalline oxides' values were calculated beforehand in the DFT code, with the same PAW files. A threshold shift is the vacuum step of a blank, which is the same stack with a layer of HfO₂, less this stack's.", "check_against_measurements": "This method missed its check: for six elements, differences between mean shifts were 0.32 V off, where 0.25 was allowed and predicting no change gives 0.44. That supports a large change's direction, and not its size. The other quantities are unchecked. No measured shift was compared for Ga. No measured shift was compared for Pa.", "limits": "There is no silicon channel, gate metal or fixed charge, and the layer was put at the interface by hand. The potentials have no explicit long-range electrostatics. PET-MAD's energies favour large dipoles more than r²SCAN's do, so it probably exaggerates differences between layers. The slab's free faces can set its gap. The melt's height is fixed by an assumed volume for each oxide, which the added thickness mostly repeats.", "note": "This is one small glass. Its step scatters from glass to glass by 0.6 to 1.2 V, depending on the layer, so only the mean of many is a prediction. A state's shares are as the DFT code divides it among the atoms, and another division would give other shares.", "zero_of_the_shifts": "The blank only adds HfO₂ to HfO₂, which should shift nothing, yet its vacuum step lies 0.26 ± 0.05 V from that of the stack with no layer, for an unknown cause. So the zero of these shifts is unsure by about that much, and those from the blank were mostly more negative than the measured ones. This layer's mean shift is negative from the blank and positive from the stack with no layer, so the calculation doesn't show which way it moves a threshold.", "threshold_shift_of_all_cells_V": {"mean": -0.136, "standard_error": 0.065, "cells": 128, "mean_from_the_stack_with_no_layer": 0.129}, "r2SCAN": {"vacuum_step_hafnia_less_silica_eV": -2.059, "slab_gap_eV": 3.227, "highest_filled_state_shares": {"Si": 0.01, "O": 0.9, "Hf": 0.02, "Ga": 0.0, "Pa": 0.07}, "lowest_empty_state_shares": {"Si": 0.0, "O": 0.1, "Hf": 0.01, "Ga": 0.0, "Pa": 0.88}, "threshold_shift_V": 0.193, "largest_force_left_eV_per_angstrom": 0.131, "dopants": {"Ga": {"effective_coordination_number": 4.33, "oxygen_bond_angstrom": 1.897, "share_of_its_oxygens_on_Si": 0.33, "share_of_its_oxygens_on_Hf": 0.56}, "Pa": {"effective_coordination_number": 4.82, "oxygen_bond_angstrom": 2.138, "share_of_its_oxygens_on_Si": 0.23, "share_of_its_oxygens_on_Hf": 0.71}}, "Si_O_Si_bridges": 40, "oxygens_on_one_Si": 16, "O_O_bonds": 0}, "structure_from_the_learned_potentials": {"cell_angstrom": [10.5, 10.5, 29.0], "elements": "Si O O O O Si O Si O O O O O O O O Si O O O O Si Si O Si Si Si Si O O O O O O O O O Si O O O Si Si O O O Si O Si Si Si Si O O Si O O O O O O O Si Si O O Si Si O Si O O O O O O O Hf O O O O O O Hf Hf Hf Hf Hf Hf Hf O O Hf Hf Hf Hf Hf Hf Hf Hf Hf Hf O O O O O Hf O O O Hf O O Hf O O O O O O O O O O O O O Hf O O Hf O O O O O Hf O O O O O O O Ga O O O O O O Pa Pa Pa O O O O Pa O Pa O Pa O Ga O O O", "tags": "00000110011001011111111110001000100000011011111001110100100101001111111022111212111212111222212111111221221221112122111222122212221122221112211211111111111111111111111111", "positions_angstrom": [[9.438, 1.567, 7.163], [3.667, 6.087, 7.323], [10.252, 8.343, 5.543], [7.912, 2.169, 7.316], [0.241, 3.894, 8.444], [9.936, 9.437, 11.568], [3.354, 5.209, 11.558], [0.986, 3.529, 7.071], [6.335, 0.138, 7.078], [7.558, 7.814, 17.963], [1.06, 6.125, 12.812], [3.45, 8.221, 8.846], [4.907, 9.695, 5.186], [5.216, 10.346, 16.295], [9.073, 8.654, 8.042], [6.762, 5.94, 11.575], [7.675, 3.412, 16.916], [4.395, 2.782, 10.955], [2.557, 7.684, 11.316], [1.175, 5.714, 10.164], [8.975, 0.707, 16.414], [6.183, 7.048, 10.533], [4.09, 3.879, 12.089], [8.791, 7.565, 13.231], [10.344, 5.04, 9.54], [6.342, 1.71, 7.433], [2.511, 9.424, 8.256], [1.383, 8.343, 5.746], [8.353, 9.912, 11.853], [2.467, 2.821, 7.193], [5.47, 8.047, 7.126], [5.261, 2.635, 6.617], [8.434, 2.157, 11.751], [9.355, 0.16, 6.382], [1.267, 4.969, 6.397], [10.402, 2.577, 6.307], [9.43, 6.233, 8.783], [3.481, 10.419, 5.598], [10.253, 1.352, 8.557], [1.736, 10.289, 9.323], [5.302, 6.448, 9.321], [2.72, 5.62, 6.076], [2.857, 3.696, 14.76], [9.52, 4.332, 10.759], [5.771, 1.695, 8.996], [5.484, 8.139, 11.487], [6.765, 5.125, 12.994], [7.583, 8.795, 5.797], [6.082, 9.27, 6.262], [5.073, 1.377, 10.448], [2.007, 6.17, 11.496], [8.973, 7.688, 9.297], [2.229, 6.995, 5.312], [10.458, 0.35, 11.003], [9.071, 9.065, 6.453], [2.196, 9.582, 5.027], [7.55, 8.799, 15.366], [1.453, 8.596, 7.352], [3.56, 4.339, 5.41], [7.466, 7.732, 9.837], [3.37, 10.364, 7.238], [9.924, 8.264, 10.463], [4.518, 7.212, 8.135], [3.714, 2.834, 6.096], [3.62, 5.101, 14.545], [0.061, 2.978, 12.93], [7.632, 0.879, 12.235], [9.251, 3.507, 12.145], [1.526, 2.232, 10.451], [0.762, 1.001, 9.763], [4.015, 0.167, 10.673], [3.457, 1.497, 5.167], [0.305, 9.963, 21.946], [3.81, 2.189, 22.154], [8.738, 6.093, 20.001], [3.762, 2.637, 15.517], [3.73, 5.396, 17.417], [7.308, 0.716, 23.535], [3.918, 2.521, 18.474], [7.304, 9.962, 21.948], [8.2, 4.365, 13.08], [5.96, 5.973, 19.559], [0.373, 4.489, 18.688], [5.556, 7.123, 23.966], [7.54, 6.831, 16.29], [3.808, 0.715, 23.534], [7.392, 4.533, 19.774], [5.373, 8.999, 18.039], [0.385, 2.604, 19.543], [2.056, 8.554, 22.431], [9.057, 3.307, 22.45], [9.055, 4.681, 23.92], [2.058, 1.866, 23.97], [0.234, 7.436, 14.095], [5.557, 8.553, 22.43], [0.387, 6.256, 19.917], [0.166, 4.987, 16.643], [7.111, 0.373, 15.802], [3.529, 1.311, 20.034], [1.229, 8.236, 17.151], [3.924, 1.233, 16.875], [7.306, 5.973, 23.545], [3.806, 5.974, 23.544], [5.167, 9.218, 13.751], [9.056, 7.122, 23.966], [5.555, 9.928, 23.897], [7.488, 2.869, 18.48], [2.054, 4.681, 23.919], [5.558, 3.305, 22.451], [0.354, 9.868, 17.876], [0.139, 6.82, 18.009], [1.598, 0.766, 20.017], [0.306, 5.972, 23.544], [6.556, 6.206, 14.226], [3.805, 4.713, 21.965], [0.308, 0.716, 23.534], [9.443, 0.965, 19.683], [5.543, 7.509, 16.52], [9.422, 6.31, 15.595], [0.306, 4.714, 21.964], [5.556, 4.681, 23.919], [7.307, 4.715, 21.964], [2.226, 3.138, 20.36], [0.307, 2.192, 22.155], [9.06, 9.926, 23.899], [2.055, 7.122, 23.964], [2.255, 0.565, 12.999], [3.807, 7.437, 22.149], [0.306, 7.436, 22.147], [9.057, 8.552, 22.431], [3.22, 8.212, 17.287], [0.383, 9.007, 15.482], [2.059, 3.305, 22.45], [9.058, 1.865, 23.972], [7.306, 7.436, 22.148], [7.309, 2.191, 22.156], [7.177, 4.974, 17.154], [3.971, 10.414, 18.607], [0.211, 9.797, 19.835], [5.56, 1.866, 23.973], [2.058, 9.928, 23.899], [5.65, 3.536, 20.373], [8.967, 8.759, 20.333], [3.802, 9.962, 21.946], [6.81, 2.37, 16.041], [0.761, 2.041, 17.684], [7.505, 7.553, 19.779], [1.351, 8.187, 20.03], [5.52, 0.956, 20.498], [2.356, 0.293, 16.149], [2.74, 8.111, 14.054], [9.059, 3.342, 20.417], [6.229, 0.913, 11.495], [0.403, 0.785, 16.058], [6.96, 8.426, 13.305], [4.008, 4.84, 19.382], [1.456, 6.578, 15.8], [2.362, 5.847, 19.981], [1.403, 3.838, 15.45], [5.493, 4.117, 12.879], [3.716, 6.85, 15.649], [9.223, 3.587, 16.448], [3.313, 9.353, 12.359], [7.402, 0.578, 13.806], [7.367, 0.881, 19.875], [2.905, 3.208, 13.108], [1.529, 2.082, 12.277], [0.366, 9.027, 12.791], [5.938, 8.636, 20.022], [6.911, 10.434, 18.052]]}, "structure_after_r2SCAN": {"cell_angstrom": [10.5, 10.5, 29.0], "elements": "Si O O O O Si O Si O O O O O O O O Si O O O O Si Si O Si Si Si Si O O O O O O O O O Si O O O Si Si O O O Si O Si Si Si Si O O Si O O O O O O O Si Si O O Si Si O Si O O O O O O O Hf O O O O O O Hf Hf Hf Hf Hf Hf Hf O O Hf Hf Hf Hf Hf Hf Hf Hf Hf Hf O O O O O Hf O O O Hf O O Hf O O O O O O O O O O O O O Hf O O Hf O O O O O Hf O O O O O O O Ga O O O O O O Pa Pa Pa O O O O Pa O Pa O Pa O Ga O O O", "tags": "00000110011001011111111110001000100000011011111001110100100101001111111022111212111212111222212111111221221221112122111222122212221122221112211211111111111111111111111111", "positions_angstrom": [[9.438, 1.567, 7.163], [3.667, 6.087, 7.323], [10.252, 8.343, 5.543], [7.912, 2.169, 7.316], [0.241, 3.894, 8.444], [9.937, 9.478, 11.539], [3.392, 5.352, 11.486], [0.986, 3.529, 7.071], [6.335, 0.138, 7.078], [7.556, 7.895, 17.815], [1.105, 6.236, 12.798], [3.45, 8.221, 8.846], [4.907, 9.695, 5.186], [5.458, 10.402, 16.122], [9.073, 8.654, 8.042], [6.798, 5.983, 11.561], [7.709, 3.436, 16.964], [4.406, 2.912, 10.828], [2.533, 7.828, 11.299], [1.197, 5.778, 10.142], [9.308, 0.92, 15.934], [6.194, 7.049, 10.493], [4.097, 3.991, 11.976], [8.822, 7.569, 13.087], [10.377, 5.069, 9.522], [6.342, 1.71, 7.433], [2.511, 9.424, 8.256], [1.383, 8.343, 5.746], [8.334, 9.958, 11.758], [2.467, 2.821, 7.193], [5.47, 8.047, 7.126], [5.261, 2.635, 6.617], [8.5, 2.181, 11.585], [9.355, 0.16, 6.382], [1.267, 4.969, 6.397], [10.402, 2.577, 6.307], [9.43, 6.233, 8.783], [3.481, 10.419, 5.598], [10.253, 1.352, 8.557], [1.751, 10.301, 9.322], [5.336, 6.428, 9.286], [2.72, 5.62, 6.076], [2.937, 3.798, 14.598], [9.556, 4.402, 10.757], [5.8, 1.731, 8.981], [5.45, 8.132, 11.425], [6.797, 5.125, 12.951], [7.583, 8.795, 5.797], [6.082, 9.27, 6.262], [5.081, 1.482, 10.41], [2.023, 6.295, 11.456], [8.996, 7.693, 9.296], [2.229, 6.995, 5.312], [10.496, 0.384, 11.003], [9.071, 9.065, 6.453], [2.196, 9.582, 5.027], [7.741, 8.832, 15.226], [1.453, 8.596, 7.352], [3.56, 4.339, 5.41], [7.49, 7.762, 9.858], [3.37, 10.364, 7.238], [9.958, 8.297, 10.445], [4.518, 7.212, 8.135], [3.714, 2.834, 6.096], [3.589, 5.25, 14.386], [0.085, 2.992, 12.88], [7.66, 0.955, 12.137], [9.282, 3.516, 12.087], [1.553, 2.259, 10.406], [0.782, 1.022, 9.743], [4.03, 0.272, 10.646], [3.457, 1.497, 5.167], [0.517, 10.216, 21.787], [4.021, 2.442, 21.996], [8.854, 6.339, 19.887], [4.007, 2.845, 15.288], [3.862, 5.556, 17.316], [7.52, 0.97, 23.376], [4.175, 2.798, 18.309], [7.516, 10.216, 21.789], [8.195, 4.311, 13.037], [6.086, 6.234, 19.523], [0.641, 4.626, 18.508], [5.768, 7.377, 23.807], [7.602, 6.843, 16.184], [4.02, 0.968, 23.375], [7.541, 4.714, 19.634], [5.512, 9.121, 17.759], [0.571, 2.778, 19.419], [2.268, 8.807, 22.272], [9.269, 3.56, 22.292], [9.267, 4.934, 23.761], [2.27, 2.12, 23.811], [0.235, 7.526, 14.073], [5.769, 8.807, 22.272], [0.461, 6.328, 19.699], [0.244, 5.014, 16.494], [7.435, 0.349, 15.674], [3.795, 1.536, 19.838], [1.298, 8.284, 17.218], [4.486, 1.594, 16.696], [7.518, 6.226, 23.386], [4.018, 6.227, 23.386], [5.353, 9.397, 13.57], [9.268, 7.376, 23.807], [5.767, 10.181, 23.739], [7.648, 2.878, 18.517], [2.266, 4.934, 23.76], [5.77, 3.559, 22.292], [0.502, 10.071, 17.69], [0.054, 6.821, 17.781], [1.865, 0.918, 19.859], [0.518, 6.226, 23.385], [6.64, 6.201, 14.193], [4.016, 4.967, 21.806], [0.519, 0.97, 23.375], [9.617, 1.202, 19.68], [5.654, 7.61, 16.28], [9.475, 6.35, 15.433], [0.517, 4.968, 21.805], [5.768, 4.935, 23.76], [7.519, 4.968, 21.806], [2.456, 3.366, 20.193], [0.519, 2.445, 21.996], [9.271, 10.179, 23.74], [2.267, 7.376, 23.805], [2.277, 0.615, 13.022], [4.019, 7.69, 21.99], [0.518, 7.69, 21.988], [9.269, 8.806, 22.272], [3.341, 8.352, 17.222], [0.644, 9.051, 15.452], [2.27, 3.559, 22.292], [9.27, 2.119, 23.814], [7.518, 7.69, 21.989], [7.52, 2.444, 21.997], [7.233, 5.016, 17.275], [4.352, 10.701, 18.431], [0.361, 10.074, 19.646], [5.771, 2.119, 23.814], [2.27, 10.181, 23.74], [5.768, 3.82, 20.227], [9.066, 9.069, 20.157], [4.014, 10.215, 21.787], [6.73, 2.366, 16.186], [0.784, 2.202, 17.578], [7.605, 7.738, 19.648], [1.258, 8.288, 19.49], [5.743, 1.247, 20.432], [2.726, 0.694, 16.224], [2.984, 8.224, 13.979], [9.336, 3.722, 20.253], [6.22, 1.046, 11.482], [0.796, 0.92, 15.892], [7.039, 8.434, 13.168], [4.131, 5.069, 19.308], [1.564, 6.637, 15.767], [2.496, 6.111, 19.894], [1.496, 3.801, 15.331], [5.489, 4.17, 12.805], [3.764, 6.935, 15.578], [9.2, 3.714, 16.398], [3.459, 9.436, 12.314], [7.492, 0.726, 13.719], [7.519, 0.762, 19.729], [2.917, 3.299, 12.972], [1.546, 2.087, 12.223], [0.31, 9.114, 12.815], [6.179, 8.995, 19.876], [7.237, 10.471, 17.821]]}, "run_times": ["melt and quench of 2 cells with the learned potential PET-MAD, 64 runs (170 atoms): 2,707 to 6,638 s each on 4 vCPUs (AMD EPYC, Intel Xeon).", "r²SCAN relaxation, 128 runs (170 atoms): 291 to 1,567 s each on 16 vCPUs (AMD EPYC, Intel Xeon).", "HSE06 single point, 4 runs (170 atoms): 476 to 1,054 s each on 16 vCPUs (AMD EPYC, Intel Xeon)."]}